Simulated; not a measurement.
{"formula": "Li4NBr", "space_group": "R-3m", "property": "effective masses", "method": {"name": "r²SCAN without spin–orbit coupling or phonons, as the bare bands' conductivity masses, averaged over each edge's carriers at 300 K", "program": "The DFT code and BoltzTraP2 26.3.1", "known_error": "In our tests against HSE06 with spin–orbit coupling, r²SCAN's mean masses were 8% off for the electrons of 12 semiconductors and 13% off for the holes of nine, which were mostly too light."}, "notes": ["A carrier's mass is the harmonic mean over directions.", "The distance to the next band is the least at one k-point, among the states within 0.1 eV of the edge.", "Spin–orbit coupling splits a degenerate valence top, and can make the holes' density-of-states mass lighter.", "Values are capped at 50 mₑ. A heavier mass is only rough, and the interpolation's noise can make it far too light.", "Coordinates of k are in the reciprocal axes of the conventional cell.", "The remaining notes are on the crystal's structure and ground state.", "The gap in r²SCAN is typically 20 to 30% too narrow, by our tests."], "structure": {"cell": {"a": 3.711, "c": 20.538}, "sites": [["Li", "6c", 0, 0, 0.0925], ["Li", "6c", 0, 0, 0.3423], ["N", "3a", 0, 0, 0], ["Br", "3b", 0, 0, 0.5]], "relaxed_in": "r²SCAN", "starting_structure": "a calculated one, made by putting other elements into a structure from the Materials Project or the Crystallography Open Database and relaxing it with the learned potential PET-OMat"}, "values": {"electron_mass_mₑ": 0.42, "electron_masses_by_direction_mₑ": {"in the ab plane": 0.49, "along c": 0.33}, "electron_density_of_states_mass_mₑ": 0.9, "effective_density_of_conduction_states_at_300_K_per_cm3": 2.1e+19, "conduction_bottom_at": "zone-boundary point k = (0, 0.5, 1)", "distance_to_the_next_conduction_band_eV": 2.46, "hole_mass_mₑ": 1.5, "hole_masses_by_direction_mₑ": {"in the ab plane": 0.99, "along c": "over 50"}, "hole_density_of_states_mass_mₑ": 4.3, "effective_density_of_valence_states_at_300_K_per_cm3": 2.3e+20, "valence_top_at": "Γ", "distance_to_the_next_valence_band_eV": 0.0}, "ground_state": {"method": "r²SCAN", "program": "dft", "energy_above_hull_meV_per_atom": 9, "magnetic_order": "none"}, "notes_on_the_results": {"notes": ["Holes, whose edge lies at Γ: 0.99 mₑ in the ab plane and 120 along c, with a harmonic mean of 1.49. Their density-of-states mass, with all bands and valleys, is 4.33 mₑ. Two bands meet at the edge, to within 5 meV."]}, "run_times": {"this_property": ["r²SCAN single point with band energies, 7 runs (6 atoms, 108 k-points): from 4 s (bands at 1 k-point) to 9 s (bands at 320 k-points) on 4 vCPUs (Intel Xeon), summing to 44 s.", "BoltzTraP2, band interpolation and Boltzmann transport (6 atoms, 3 bands, 637 irreducible k-points): 44 s on 4 vCPUs (AMD EPYC).", "Together these used 5.9 vCPU-minutes."]}}